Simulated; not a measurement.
{"formula": "Mg3CrH8", "space_group": "P2_12_12_1", "property": "band gap", "method": {"name": "HSE06, without phonons or spin–orbit coupling, but for the values that name the coupling", "program": "dft", "known_error": "In our tests on eight compounds of Cr, Fe, Co or Ni without moments, HSE06's gap was always wider than the measured one, by 0.5 to 2.3 eV, about as much as it lay above plain r²SCAN's."}, "notes": ["HSE06's band edges were sought on its k-mesh, at points where the ground state's bands lie at or near their edges, and where its own levels pointed to a narrower gap. So a place that symmetry doesn't fix is usually taken from those bands, and is only rough.", "Coordinates of k are in the reciprocal axes of the conventional cell."], "values": {"band_gap_eV": 3.28, "gap_type": "indirect", "valence_top_at": "zone-boundary point k = (0.5, 0, 0)", "conduction_bottom_at": "near k = (0, 0.33, 0)", "least_direct_gap_eV": 3.32, "least_direct_gap_at": "near k = (0, 0, 0.11)", "band_gap_with_spin_orbit_eV": 3.28}, "structure": {"cell": {"a": 4.754, "b": 8.504, "c": 9.53}, "sites": [["Mg", "4a", 0.1761, 0.1166, 0.0425], ["Mg", "4a", 0.2524, 0.4225, 0.1954], ["Mg", "4a", 0.2547, 0.7632, 0.1121], ["Cr", "4a", 0.2385, 0.096, 0.3264], ["H", "4a", 0.0011, 0.4247, 0.56], ["H", "4a", 0.0242, 0.0885, 0.4627], ["H", "4a", 0.0459, 0.6189, 0.2749], ["H", "4a", 0.0498, 0.792, 0.7329], ["H", "4a", 0.1134, 0.0118, 0.6981], ["H", "4a", 0.1622, 0.9078, 0.3508], ["H", "4a", 0.1891, 0.2813, 0.3788], ["H", "4a", 0.2116, 0.6753, 0.5122]], "relaxed_in": "r²SCAN", "starting_structure": "a calculated one from the Open Quantum Materials Database"}, "ground_state": {"method": "r²SCAN", "program": "dft", "energy_above_hull_meV_per_atom": 0, "band_gap_eV": 2.07, "magnetic_order": "none"}, "notes_on_the_results": {"notes": ["Spin–orbit coupling doesn't change the gap in r²SCAN on this structure, and so is taken not to change HSE06's."]}, "run_times": {"this_property": ["HSE06 single point with band energies (48 atoms, 45 k-points, bands at 12 k-points): 2.4 min on 16 vCPUs (Intel Xeon).", "r²SCAN+SOC single point with band energies (48 atoms, 24 k-points, with a search for the band edges over many further k-points): 65 s on 16 vCPUs (AMD EPYC).", "Together these used 56 vCPU-minutes.", "Of these, the runs added for a study of the band edges with spin–orbit coupling (methods run: r²SCAN+SOC) used 17 vCPU-minutes.", "A calculation may also rest on runs that weren't added for it."]}}